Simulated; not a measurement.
{"formula": "LuOAt", "space_group": "P4/nmm", "property": "electric field gradients and quadrupole couplings", "method": {"name": "r²SCAN+rVV10", "program": "dft", "known_error": "In our tests on 74 crystals, 83 quadrupole couplings of various elements lay typically 10% from the measured ones, and within 25% four times in five, though small ones can be far off."}, "notes": ["The gradients are for atoms at rest. Vzz is the tensor's principal value of largest size. A coupling is the size of eQVzz/h, for the isotope's tabulated quadrupole moment Q (Stone, IAEA, INDC(NDS)-0833, 2021).", "Spin–orbit coupling is left out, which can move the gradients at and beside Lu and At. In our tests it moved some heavy elements' by next to nothing, and Bi's in Bi₂Se₃ by over half.", "We haven't compared a gradient at At with measurement, so the known error doesn't cover it.", "The remaining notes are on the crystal's structure and ground state.", "Nearly all the compounds of At from which the hull is built are copies of like elements' compounds, so a missing competing phase is likelier than usual.", "Spin–orbit coupling, left out unless a result names it, is strong in At. In our r²SCAN tests it raised four astatides' formation energies by 0.2 eV per At atom, lowered KAtF₄'s by as much, and narrowed the astatides' gaps by up to 0.9 eV.", "The gap in r²SCAN+rVV10 is typically 20 to 30% too narrow, by our tests.", "With spin–orbit coupling a gap in r²SCAN+rVV10 is usually too narrow, so it needn't be nearer the real one than the gap without."], "values": {"sites": {"Lu": {"Vzz_1e21_V_per_m2": 21.9, "asymmetry": 0.0, "isotope": "175Lu", "quadrupole_coupling_size_MHz": 1852, "highest_NQR_line_MHz": 397}, "O": {"Vzz_1e21_V_per_m2": 0.27, "asymmetry": 0.0, "Vzz_axis": "along c", "isotope": "17O", "quadrupole_coupling_size_MHz": 0.169, "highest_NQR_line_MHz": 0.051}, "At": {"Vzz_1e21_V_per_m2": -4.19, "asymmetry": 0.0}}}, "structure": {"origin_choice": 2, "cell": {"a": 3.887, "c": 9.427}, "sites": [["Lu", "2c", 0.25, 0.25, 0.1103], ["O", "2a", 0.75, 0.25, 0], ["At", "2c", 0.25, 0.25, 0.6788]], "relaxed_in": "r²SCAN+rVV10", "starting_structure": "a guess, made by putting other elements into another crystal's structure, with its cell estimated from like compounds, by learned potentials and a fit to DFT's volumes"}, "ground_state": {"method": "r²SCAN+rVV10", "program": "dft", "energy_above_hull_meV_per_atom": 0, "magnetic_order": "none"}, "notes_on_the_results": {"notes": ["By Löwdin's projections, O's p orbital along the axis of Vzz holds 1.67 electrons, and the two across it 1.66 each on average. These counts move charge from anions to cations, so they compare only between sites with like neighbours, and to about 0.03 electron. In our tests an imbalance of under 0.2 electron followed the gradient poorly."]}, "run_times": {"this_property": ["r²SCAN+rVV10 single point with electric field gradients (6 atoms, 256 k-points): 19 s on 4 vCPUs (Intel Xeon).", "r²SCAN+rVV10 single point (6 atoms, 256 k-points): 32 s on 4 vCPUs (Intel Xeon).", "Together these used 3.4 vCPU-minutes."]}}